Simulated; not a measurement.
{"formula": "Ca3PN", "space_group": "Pm-3m", "property": "Seebeck coefficient against doping and temperature", "of": {"carriers": "holes"}, "method": {"name": "Boltzmann equation at a constant relaxation time, on r²SCAN's bands with spin–orbit coupling", "program": "The DFT code and BoltzTraP2 26.3.1"}, "notes": ["BoltzTraP2 interpolated the bands from 56 k-points that symmetry leaves distinct, and misses further points near the edges by about 1 meV.", "Each mass is that of one parabolic band with as many holes and the same conductivity or Seebeck coefficient.", "While one sign of carrier conducts, the coefficient depends on how the relaxation time changes with energy, and not on its length. The second set of values has scattering in proportion to the density of states, which in doped crystals missed measurements by more, nearly always falling short, and sometimes had the wrong sign.", "The highest power factor is sought among the dopings of 10¹⁷ to 10²¹ per cm³ that give the coefficient the carriers' own sign, and leave the Fermi level within 0.5 eV of the gap.", "Doping only moves the Fermi level in the static crystal's bands, which is crude at 10²¹ per cm³. Phonon drag and polarons are left out, and whether the crystal can be so doped or so heated isn't calculated.", "The remaining notes are on the crystal's structure and ground state.", "A real form can lie above another if it is made at high pressure or temperature. DFT can also misrank two forms, as r²SCAN puts rutile above anatase, and hcp Co above bcc.", "The gap in r²SCAN is typically 20 to 30% too narrow, by our tests."], "caution": "Some of these results are doubtful; see the notes after them.", "structure": {"cell": {"a": 4.699}, "sites": [["Ca", "3c", 0, 0.5, 0.5], ["P", "1a", 0, 0, 0], ["N", "1b", 0.5, 0.5, 0.5]], "relaxed_in": "r²SCAN", "starting_structure": "a calculated one from the Materials Project"}, "values": {"net_doping_per_cm3": [1e+18, 1e+19, 1e+20, 1e+21], "seebeck_coefficient_microvolt_per_K": {"300 K": [462, 271, 110, 31], "600 K": [565, 368, 185, 62], "900 K": [617, 428, 237, 91]}, "seebeck_coefficient_with_scattering_by_density_of_states_microvolt_per_K": {"300 K": [386, 201, 67, 8], "600 K": [494, 299, 125, 19], "900 K": [543, 356, 170, 33]}, "conductivity_over_relaxation_time_1e18_per_ohm_m_s": {"300 K": [0.061, 0.6, 5.7, 41], "600 K": [0.055, 0.55, 5.3, 40], "900 K": [0.051, 0.5, 4.8, 38]}, "undoped_seebeck_coefficient_microvolt_per_K": {"600 K": -74, "900 K": -59}, "undoped_seebeck_coefficient_with_scattering_by_density_of_states_microvolt_per_K": {"600 K": -222, "900 K": -188}, "undoped_conductivity_over_relaxation_time_1e18_per_ohm_m_s": {"600 K": 9.5e-05, "900 K": 0.0069}, "undoped_carriers_of_each_sign_per_cm3": {"600 K": 790000000000000.0, "900 K": 6.2e+16}, "fermi_level_below_the_valence_band_top_eV": {"300 K": [-0.07, 0.0, 0.09, 0.35], "600 K": [-0.2, -0.08, 0.06, 0.34], "900 K": [-0.36, -0.18, 0.01, 0.32]}, "conductivity_mass_in_electron_masses": {"300 K": [0.46, 0.47, 0.5, 0.69], "600 K": [0.51, 0.51, 0.53, 0.71], "900 K": [0.56, 0.56, 0.58, 0.74]}, "seebeck_mass_in_electron_masses": {"300 K": [0.79, 0.8, 0.87, 1.0], "600 K": [0.87, 0.87, 0.9, 1.1], "900 K": [0.92, 0.93, 0.95, 1.1]}, "highest_power_factor_over_relaxation_time_1e10_W_per_m_K2_s": {"300 K": 7.0, "600 K": 19, "900 K": 34}, "doping_at_that_power_factor_per_cm3": {"300 K": 8e+19, "600 K": 2e+20, "900 K": 4e+20}, "seebeck_coefficient_at_that_power_factor_microvolt_per_K": {"300 K": 126, "600 K": 136, "900 K": 138}, "gap_of_these_bands_eV": 1.13}, "ground_state": {"method": "r²SCAN", "program": "dft", "energy_above_hull_meV_per_atom": 28, "magnetic_order": "none"}, "notes_on_the_results": {"notes": ["The bands have a gap of 1.13 eV, against a gap of 1.14 eV without spin–orbit coupling.", "Within 0.3 eV of their top, the valence bands have maxima at Γ (one valley, shared by 2 bands) and at Γ (one valley, 0.03 eV lower).", "The undoped values hang on the gap, and the coefficient above all on the assumption that electrons and holes have the same relaxation time. At 600 and 900 K they hold only for a perfect crystal, since a real one's defects can outnumber so few carriers. At 600 K the coefficient can be tens of μV/K off, since the sums count no state over 18 kT from the Fermi level. At 300 K the gap is too wide for the sums to give them.", "The remaining notes are on the crystal's structure and ground state.", "The crystal lies 28 meV per atom above another structure of this formula, one built by analogy with a form of Ca₃AsN, in space group Pnma."], "on_the_method": {"known_error": "In our only tests with gaps over 1 eV in r²SCAN, on three oxides and TiCoSb, whose gaps reach 2.2 eV, it fell short of all 14 measured coefficients, typically by a third."}}, "run_times": {"this_property": ["r²SCAN+SOC single point with band energies, 3 runs (5 atoms, 5×5×5 k-mesh): from 12 s (bands at 17 k-points) to 16 s (bands at 31 k-points) on 4 vCPUs (AMD EPYC), summing to 41 s.", "BoltzTraP2, band interpolation and Boltzmann transport (5 atoms, 9 bands, 56 irreducible k-points): 4 s on 4 vCPUs (AMD EPYC).", "BoltzTraP2, band interpolation and search for valleys (5 atoms, 9 bands, 56 irreducible k-points): 2 s on 4 vCPUs (AMD EPYC).", "Together these used 3.1 vCPU-minutes."]}}